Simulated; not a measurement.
{"material": "amorphous Si₆₄Al₂₇Ti₉ oxide", "nominal_atomic_percent": {"Al": 9.42, "O": 65.1, "Si": 22.34, "Ti": 3.14}, "how_its_cells_were_made": "The learned potential PET-MAD-S 1.6 cooled 6 melts of about 102 atoms (starting temperature 4100 to 4400 K) at 90 to 97 K/ps, with its pressure corrected to DFT's, to 45% of their starting temperature, and then to 300 K in a few ps. VASP, in r²SCAN+rVV10 without spin, then relaxed each glass's atoms and volume at 0 K. Springs kept the hot anions from pairing. So fast a quench leaves more disorder than a real glass has, and the composition may really crystallise or unmix.", "cells": 6, "density": {"method": "The volume that VASP's r²SCAN+rVV10 gave after the learned potential's quench.", "known_error": "It was 4% from the measured density (root mean square) in 45 oxide glasses and dense films.", "g_per_cm3": 2.41}, "thermal_conductivity": {"method": "Calculated by the harmonic theory of Allen and Feldman, in r²SCAN+rVV10 without spin, by our plane-wave PAW DFT code. That relaxed each cell's atoms again at its volume, to 0.003 eV/Å, and found its force constants by perturbation theory, at 500 eV and Γ. They were interpolated to 4×4×4 wavevectors, with the long-ranged forces of the Born charges. A mode's diffusivity sums its couplings to the others by the heat flux, and we gave that sum's delta function a Gaussian's standard deviation of 1.4 to 1.5 meV, which is four spacings of the lower half of the modes. The modes have Bose–Einstein statistics, and the structure is frozen at every temperature. Anharmonicity, the long free paths of sound waves, any electrons' heat and a film's interfaces are left out.", "known_error": "It usually reads low, and it failed its check on films. For about 55 bulk oxide glasses at room temperature, it gave a median 0.8 of the measured value, and 0.65 to 1.1 for eight in ten. About a quarter of those were measured as diffusivities, which we multiplied by our own heat capacities. For 19 oxide and nitride films the median was 0.8 too, but that range was 0.5 to 1.6, and it predicted the changes between one laboratory's films no better than assuming none. In–Zn and In–Ga–Zn oxides read 0.45 to 0.75, and no oxide of Hf or Zr could be checked. Other temperatures are nearly unchecked, and the cold values can be much lower still, as Si₃N₄'s was at 100 K.", "numerical_tests": "In tests on three to fourteen oxide cells each, other k-points, a higher cutoff or HSE06 moved the value at 300 K by under 2%. Twice the atoms moved Al₂O₃'s by 2%, and SiO₂'s by −1 ± 8%. VASP's force constants, with our own sum, agreed within 3% in two cells.", "cautions": ["Some of these results are doubtful; see the notes after them."], "at_300_k_w_per_m_k": 0.861, "its_standard_error_over_the_cells": 0.03, "by_cell_at_300_k_w_per_m_k": {"1": 0.818, "2": 0.911, "3": 0.853, "4": 0.927, "5": 0.891, "6": 0.764}, "thermal_diffusivity_at_300_k_mm2_per_s": 0.484, "by_temperature_w_per_m_k": {"100 K": 0.426, "150 K": 0.593, "200 K": 0.711, "250 K": 0.796, "300 K": 0.861, "400 K": 0.95, "500 K": 1.01, "600 K": 1.04}, "notes_on_the_results": {"cautions": ["In cells 1 and 5, some interpolated modes away from Γ are imaginary, and are left out."]}}, "minimum_thermal_conductivity": {"method": "Cahill and Pohl's formula, for comparison, with the speeds of sound from Voigt's averages of VASP's r²SCAN+rVV10 elastic constants. For those a learned potential proposed how the ions follow a strain.", "known_error": "For about 75 oxides and nitrides, the value at 300 K was a median 1.0 times the measured one, and 0.7 to 1.6 for eight in ten. Such cells' Young's moduli average about a fifth under the measured ones, so the speeds are probably a tenth low.", "longitudinal_and_transverse_speeds_km_per_s": [5.74, 3.34], "at_300_k_w_per_m_k": 1.0, "at_high_temperature_w_per_m_k": 1.2}, "thermodynamics": {"method": "Our harmonic sums over the same r²SCAN+rVV10 modes of our DFT code, at constant volume.", "known_error": "They weren't checked against measurements. They leave out anharmonicity, expansion, the glass transition and the configurational entropy.", "heat_capacity_j_per_g_k": {"100 K": 0.262, "150 K": 0.415, "200 K": 0.543, "250 K": 0.65, "300 K": 0.739, "400 K": 0.872, "500 K": 0.961, "600 K": 1.02}, "vibrational_entropy_at_300_k_j_per_k_and_mole_of_atoms": 14.6, "zero_point_energy_mev_per_atom": 98.7}, "vibrations": {"method": "Our sums over the same harmonic r²SCAN+rVV10 modes and Allen–Feldman diffusivities of our DFT code, with the cells pooled. A participation ratio is 1 where all atoms share a mode's energy equally.", "known_error": "They weren't checked against measurements. In four cells of various glasses, VASP's wavenumbers agreed within about 5 cm⁻¹ (root mean square). So small a cell describes the lowest band poorly, and overstates a localised mode's participation ratio.", "columns": ["per cent of the modes", "their mean diffusivity in mm²/s", "per cent of the conductivity at 300 K", "their mean participation ratio at Γ", "per cent of the infrared intensity at Γ, by the Born charges of every cell"], "by_wavenumber_per_cm": {"0 to 100": [5.9, 0.923, 18.0, 0.48, 0.2], "100 to 200": [11.9, 0.704, 27.0, 0.49, 0.7], "200 to 300": [13.0, 0.538, 20.9, 0.47, 1.8], "300 to 400": [13.6, 0.403, 14.7, 0.47, 6.0], "400 to 500": [10.9, 0.304, 7.7, 0.43, 8.6], "500 to 600": [6.7, 0.281, 3.7, 0.36, 5.0], "600 to 700": [6.5, 0.282, 2.9, 0.32, 5.9], "700 to 800": [7.5, 0.242, 2.3, 0.28, 9.9], "800 to 900": [5.7, 0.163, 0.9, 0.19, 11.1], "900 to 1000": [3.9, 0.116, 0.4, 0.1, 11.9], "1000 to 1100": [7.3, 0.187, 0.7, 0.18, 25.7], "1100 to 1200": [6.0, 0.271, 0.7, 0.16, 11.7], "1200 to 1300": [1.2, 0.197, 0.1, 0.08, 1.5]}}, "dielectric_response": {"method": "Perturbation theory in r²SCAN+rVV10 by our DFT code, on a shifted 2×2×2 mesh, with the ions' part from the harmonic modes at Γ. One soft mode can dominate that part in a cell, so these are medians over every cell.", "known_error": "These weren't themselves checked against measurements. In 356 oxide cells both constants were a median 2% above those of a method in VASP, whose static constant erred by about 25% against measured oxides. That one was 1.6 to 1.8 times too high for five of nine films with much La or Zr, and only 0.4 to 0.6 of the four highest measured constants, those of Nb₂O₅, SrTa₂O₆, LaLuO₃ and a bismuth borate.", "electronic_dielectric_constant": 2.36, "static_dielectric_constant": 5.23, "mean_born_charges_e": {"Al": 2.68, "O": -1.67, "Si": 3.22, "Ti": 3.65}}, "run_times": ["r²SCAN+rVV10 relaxation, perturbation theory with a field and Allen–Feldman sums in our DFT code, 6 runs (98 to 103 atoms): 392 to 525 s each on 16 vCPUs (AMD EPYC)."]}